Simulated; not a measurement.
{"formula": "SrMoSiO5", "space_group": "C2/c", "property": "band gap and magnetic moments under pressure", "method": {"name": "r²SCAN+U (U = 2.7 eV on Mo), from cells of slightly less and more volume with the shape and atoms relaxed, at 0 K", "program": "dft", "known_error": "In our tests of r²SCAN on nine mostly stiff crystals without moments, the gap's dE/d ln V was on average 1.0 eV from the measured one and its dE/dP 7 meV per GPa, though a soft crystal's error per GPa can be many times that, and those tests say nothing of a magnet's slopes."}, "notes": ["The remaining notes are on the crystal's structure and ground state.", "The gap in r²SCAN+U may be too narrow, but a U on Mo or W can also open a gap in a crystal that is really a metal.", "r²SCAN+U can choose the wrong magnetic order, or give one to a crystal that really has none."], "caution": "Some of these results are doubtful; see the notes after them.", "values": {"gap_slope_with_pressure_meV_per_GPa": null, "gap_slope_with_log_volume_eV": null, "least_direct_gap_slope_with_log_volume_eV": 0.33, "log_moment_slope_with_log_volume": 0.18, "hydrostatic_bulk_modulus_GPa": 129}, "structure": {"cell": {"a": 6.795, "b": 9.088, "c": 7.295, "beta": 114.25}, "sites": [["Sr", "4e", 0, 0.3338, 0.25], ["Mo", "4a", 0, 0, 0], ["Si", "4e", 0, 0.6852, 0.25], ["O", "4e", 0, 0.0629, 0.25], ["O", "8f", 0.0975, 0.2145, 0.6197], ["O", "8f", 0.1838, 0.4258, 0.9045]], "relaxed_in": "r²SCAN+U (U = 2.7 eV on Mo)", "starting_structure": "a calculated one from the Alexandria database"}, "ground_state": {"method": "r²SCAN+U", "program": "dft", "energy_above_hull_meV_per_atom": 2, "band_gap_eV": 1.04, "magnetic_order": "antiferromagnetic"}, "notes_on_the_results": {"notes": ["With 2% less and more volume (steps of 0.02 in ln V), and the shape and atoms relaxed, in the same magnetic order, the pressure changes by +2.66 and −2.49 GPa, which is a bulk modulus of 129 GPa. Each 1% of volume changes a by 0.46%, b by 0.21% and c by 0.40%, and the angles too.", "The r²SCAN+U gap changes by −24 meV when squeezed and by +4 meV when stretched. Those make no single slope, as the bottom of the conduction bands moves to another k-point when stretched. The squeezed side alone gives a dE/d ln V of 1.19 eV and the stretched side 0.20, and neither counts as a result.", "The least direct gap changes by −6 meV when squeezed and by +8 meV when stretched, so its dE/d ln V is 0.33 eV and its dE/dP is −2.6 meV per GPa.", "The integral of the spin density's size, which is 0.28 μB per atom, changes by −0.35% when squeezed and by +0.36% when stretched, so d ln m/d ln V is 0.18.", "A slope of under 1 eV in the volume is within the method's error, so even its sign is unsure."]}, "run_times": {"this_property": ["r²SCAN+U relaxation in a fixed cell, 7 runs (32 atoms, 96 k-points, spin-polarised): from 34 s (2 steps) to 69 s (4 steps) on 16 vCPUs (AMD EPYC), summing to 6.6 min.", "r²SCAN+U single point with band energies, 3 runs (32 atoms, 96 k-points, bands at 37 k-points, spin-polarised): 31 to 39 s each on 16 vCPUs (AMD EPYC), summing to 1.7 min.", "Together these used 2.2 vCPU-hours."]}}